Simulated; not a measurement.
{"formula": "ZnS", "space_group": "P6_3mc", "property": "point defect", "of": {"defect": "Li on Zn's site"}, "method": {"name": "r²SCAN supercell at one k-point, searched from several starting structures in PBEsol, corrected for its size, and set against HSE06's band edges, with the energies of the states that are stable or nearly so from a larger supercell of 96 atoms", "program": "VASP 6.6.1, with our DFT code for the band edges and the permittivity, and pydefect 0.10.1 for the correction", "known_error": "Twenty-four acceptors' levels were 0.26 eV from measured ones on average, and mostly too deep, and localised holes were up to 0.8 eV too deep; formation energies were 0.5 eV off for Schottky and Frenkel pairs, nearly all in halides, and a like calculation of neutral oxygen vacancies was 0.8 eV off; those tests had no larger supercell, with which 21 acceptors' error fell from 0.22 to 0.16 eV."}, "notes": ["Charges from +1 to −1 were calculated, in a supercell of 48 atoms whose images lie 9.8 Å apart. There, at one mean-value k-point, away from Γ, VASP relaxed eleven defect structures with PBEsol, and then, with r²SCAN, the best at each charge that the defect held. A relaxation stops, often at its first step in the second functional, once it is predicted to gain under 4 meV more in the first or 8 meV in the second, and that gain is counted. One that runs out of steps may have up to 50 meV left. The size correction (after Kumagai and Oba) uses a static permittivity of 8.2 to 8.8 by axis.", "The remaining notes are on the crystal's structure and ground state.", "The gap in r²SCAN is typically 20 to 30% too narrow, by our tests."], "caution": "Some of these results are doubtful; see the notes after them.", "values": {"host_band_gap_eV": 3.44, "stable_charges": [0, -1], "further_charges_may_be_stable": true, "transition_levels": [{"charges": "0/-1", "above_valence_band_eV": 0.19, "below_conduction_band_eV": 3.24}], "formation_energy_with_fermi_level_at_valence_band_top_eV": {"+1": 1.34, "0": 1.32, "-1": 1.51}, "formation_energy_with_fermi_level_in_mid_gap_eV": -0.21, "growth_for_these_energies": {"favours_the_defect": "most", "chemical_potentials_from_elements_at_0_K_eV": {"Li": -2.27, "Zn": -1.96}, "in_equilibrium_with": ["elemental S", "solid Li₂S from the Materials Project"]}, "unpaired_electrons": {"0": 1, "-1": 0}}, "measured": ["Measured on ZnS (phase not stated): defect level above the valence band 150 meV (for Li, acceptor)."], "structure": {"cell": {"a": 3.806, "c": 6.245}, "sites": [["Zn", "2b", "1/3", "2/3", 0], ["S", "2b", "1/3", "2/3", 0.3743]], "relaxed_in": "r²SCAN", "starting_structure": "a measured one from the Crystallography Open Database"}, "ground_state": {"method": "r²SCAN", "program": "our DFT code", "energy_above_hull_meV_per_atom": 0, "magnetic_order": "none"}, "notes_on_the_results": {"notes": ["Aligned by the mean electrostatic potential, HSE06's valence-band top lies 0.46 eV below r²SCAN's, and its conduction-band bottom 0.20 eV above r²SCAN's, whose gap is 2.78 eV with the supercell's settings. Unless it is said below, a deep level stays put while those edges move, so its depth changes by that edge's shift.", "With r²SCAN, VASP also relaxed the states that are stable or nearly so in a larger supercell, of 96 atoms whose images lie 12.5 Å apart, and corrected them likewise. That changed their energies by +0.06 eV at +1, +0.01 eV at 0 with the hole trapped and +0.01 eV at −1. The results include those changes, while the structures, the relaxation that follows a capture and any other state's energy are the first cell's. Counting from the valence-band top, the first cell alone gave (+1/0) at 0.04 eV; (0/−1) at 0.19 eV.", "At the level (0/−1) the hole is localised on a single S (one with 1 Li and 3 Zn neighbours), though it is at the point of spreading. Its energy is taken from the orbital that it empties, in the distorted cell with that orbital filled, since r²SCAN would spread it out, and moves with the valence-band top from r²SCAN to HSE06. It isn't known whether the defect can turn positive, since no starting structure put a second hole into the first one's distortion.", "At a charge of −1, it has 4 S at 2.37 Å, where Zn had 4 S at 2.33 Å. At a charge of 0 the defect has the localised hole. 48% of its orbital is on one S, with 7% on another S nearby. The first S's 3 bonds to Zn, of 2.29 Å, lengthen by 0.08 Å, and its bond to Li, of 2.37 Å, lengthens by 0.44 Å. The S moves 0.28 Å relative to those neighbours.", "At a charge of +1 it or the atoms near it can rearrange, but the best such structure that was found misses being stable by 0.02 eV where it comes nearest: it has 4 S at 2.25 to 2.38 Å, where Zn had 4 S at 2.33 Å, and lies 0.5 Å off the site, and 2 S atoms have moved 0.9 Å off their sites, and two S have formed a bond of 2.12 Å.", "The following capture's numbers are only for information, and aren't settled, since the carrier is loosely trapped, and in GaN such a one's emission came out 0.8 eV too low. At a charge of 0 the defect can capture an electron from the conduction-band bottom, which frees 3.25 eV. The atoms then move, by 2.7 amu^½ Å in mass-weighted distance, and give 0.59 eV to phonons, so the emission peaks at 2.65 eV. Of that relaxation, 0.12 eV is the correction for the cell's size, mostly for the ions' polarisation beyond it. The motion and its forces are only those within the cell. By the forces that set off that motion, the phonons' mean energy is 29 meV, and so the Huang–Rhys factor is 20. That makes the band 0.31 eV wide at half its height in the cold, and 0.43 eV at 300 K. The two states' parabolas cross 3.0 eV up, which is the classical barrier to capture without light. Any error in HSE06's gap passes into these energies.", "With the Fermi level less than 1.92 eV below the conduction-band bottom its energy is below zero, so it would form until it had pushed the Fermi level back.", "At a charge of 0 the hole is no deeper than so loose a carrier can come out too deep, so it may not be localised at all. In GaN, two holes that spread as far over their neighbours as this one still came out about 0.2 eV too deep in the larger supercell. Only the nearest neighbours are listed, so longer bonds may be left out. HSE06 often makes so wide a gap too narrow, by a few tenths of an eV or, in the widest, by over 2 eV, so levels may lie further from one edge or both than is given, and one just inside the true gap may be missed. The edges' error also passes into the formation energies of charged states, and of those with a shallow or localised carrier.", "Another form of this crystal is 3 meV per atom lower, so this one may be unstable to a distortion that this supercell can't hold."]}, "run_times": {"this_property": ["Our DFT code, r²SCAN single point (4 atoms, 144 k-points): 4 s on 4 vCPUs (Intel Xeon 6975P-C).", "Our DFT code, HSE06 single point (4 atoms, 144 k-points): 5 s on 16 vCPUs (AMD EPYC).", "Our DFT code, r²SCAN single point with band energies (4 atoms, 320 k-points, bands at 4 k-points): 2 s on 4 vCPUs (AMD EPYC 9R45).", "Our DFT code, r²SCAN DFPT Γ-point phonons, permittivity and Born charges with their ground state (4 atoms, 245 k-points, further k-points of its own for the field's response): 39 s on 4 vCPUs (Intel Xeon Platinum 8488C).", "pydefect, finite-size charge corrections, 16 runs: 2 to 5 s each on 4 vCPUs (AMD EPYC), summing to 47 s.", "Its runs, timed or not, include those on the perfect crystal, and any on an element, but not those behind its hull of competing phases."]}}